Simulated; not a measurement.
{"formula": "KNaS", "space_group": "Pnma", "property": "point defect", "of": {"defect": "P on S's site"}, "method": {"name": "HSE06 supercell at one k-point, with the atoms held where r²SCAN left them after a search in PBEsol, and corrected for its size", "program": "VASP 6.6.1, with our DFT code for the band gap and the permittivities, and pydefect 0.10.1 for the correction"}, "notes": ["Charges from +3 to −1 were calculated, in a supercell of 48 atoms whose images lie 11.4 Å apart. There, at one mean-value k-point, away from Γ, VASP relaxed 24 defect structures with PBEsol, and then, with r²SCAN, the best at each charge that the defect held. A relaxation stops, often at its first step in the second functional, once it is predicted to gain under 4 meV more in the first or 8 meV in the second, and that gain is counted. One that runs out of steps may have up to 50 meV left. The size correction (after Kumagai and Oba) uses a static permittivity of 7.4 to 8.1 by axis.", "The remaining notes are on the crystal's structure and ground state.", "The gap in r²SCAN is typically 20 to 30% too narrow, by our tests."], "caution": "Some of these results are doubtful; see the notes after them.", "values": {"host_band_gap_eV": 3.62, "stable_charges": [3, 0, -1], "further_charges_may_be_stable": true, "transition_levels": [{"charges": "+3/0", "above_valence_band_eV": 0.68, "below_conduction_band_eV": 2.94}, {"charges": "0/-1", "above_valence_band_eV": 2.05, "below_conduction_band_eV": 1.56}]}, "structure": {"cell": {"a": 7.783, "b": 4.632, "c": 8.297}, "sites": [["K", "4c", 0.0121, 0.25, 0.1845], ["Na", "4c", 0.146, 0.25, 0.5757], ["S", "4c", 0.282, 0.25, 0.8953]], "relaxed_in": "r²SCAN", "starting_structure": "a calculated one from the Materials Project"}, "ground_state": {"method": "r²SCAN", "program": "our DFT code", "energy_above_hull_meV_per_atom": 0, "magnetic_order": "none"}, "notes_on_the_results": {"notes": ["VASP then ran HSE06 on five of the defect's structures and on the perfect cell, with the atoms held. Those are the states that were stable in r²SCAN or might become so, and the hybrid hasn't tested any other charge. The valence-band top is the perfect cell's highest level, moved by r²SCAN's step from its k-point to the true top, and the gap of 3.6 eV is HSE06's by our DFT code.", "As the Fermi level rises through the gap, the defect's charge goes from +3 to 0, then −1. (+3/0) lies 0.68 eV above the valence-band top and 2.94 eV below the conduction-band bottom. It takes more than one electron at once (negative U), and there the charge +2 lies 0.11 eV higher and +1 lies 0.02 eV higher. (0/−1) lies 2.05 eV above the valence-band top and 1.56 eV below the conduction-band bottom.", "Counting from the valence-band top, the study from r²SCAN's energies, in the same gap, has (+3/+1) at 0.50 eV; (+1/0) at 0.69 eV; (0/−1) at 2.09 eV.", "At a charge of −1, it has 4 Na at 2.79 to 2.85 Å and 5 K at 3.19 to 3.30 Å, where S had 4 Na at 2.81 to 2.86 Å and 5 K at 3.19 to 3.32 Å. At a charge of 0, with one unpaired electron and 73% of the atoms' spin on one P, it has 4 Na at 2.88 to 2.95 Å and 6 K at 3.25 to 3.87 Å, where S had 4 Na at 2.81 to 2.86 Å and 6 K at 3.19 to 3.92 Å. At a charge of +3, it has 2 S at 2.21 Å, 3 Na at 2.72 to 2.95 Å and 2 K at 3.39 Å, where S had 4 Na at 2.81 to 2.86 Å and 5 K at 3.19 to 3.32 Å (of which 3 K are now 4.64 to 5.26 Å away and 1 Na is now 4.85 Å away), and lies 2.2 Å off the site, and one Na atom has moved 1.7 Å away from the defect's site.", "At a charge of +3 it has moved so far that it is really an interstitial beside a vacancy. Only the nearest neighbours are listed, so longer bonds may be left out.", "HSE06 often makes so wide a gap too narrow, by a few tenths of an eV or, in the widest, by over 2 eV, so levels may lie further from one edge or both than is given, and one just inside the true gap may be missed."], "on_the_method": {"known_error": "Only two deep acceptors' levels were checked, which were 0.06 and 0.13 eV deeper than measured."}}, "run_times": {"this_property": ["Our DFT code, r²SCAN single point (12 atoms, 45 k-points): 6 s on 4 vCPUs (Intel Xeon Platinum 8488C).", "Our DFT code, HSE06 single point (12 atoms, 16 k-points): 25 s on 16 vCPUs (Intel Xeon).", "Our DFT code, r²SCAN single point with band energies (12 atoms, 72 k-points, bands at 4 k-points): 12 s on 4 vCPUs (Intel Xeon).", "Our DFT code, r²SCAN DFPT Γ-point phonons, permittivity and Born charges with their ground state (12 atoms, 45 k-points, further k-points of its own for the field's response): 42 s on 4 vCPUs (AMD EPYC 9R45).", "pydefect, finite-size charge corrections, 30 runs: 2 to 3 s each on 4 vCPUs, summing to 66 s.", "Its runs, timed or not, include those on the perfect crystal, and the semilocal search for the defect's structures."]}}